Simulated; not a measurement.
{"formula": "Rb2U3Se8", "space_group": "C2/m", "property": "Bader charges", "method": {"name": "r²SCAN+rVV10, with Bader's analysis of the density", "program": "our DFT code", "known_error": "In our tests on over 100 crystals, our DFT code's and VASP's mean charges of an element differed by 0.01 e in the median, and by about 0.3 e at most, in perchlorates, where our DFT code's match a calculation with all the electrons."}, "notes": ["A Bader charge is not an oxidation state: in a salt it's usually smaller, and in an alloy it also counts how the atoms share the space.", "Our own script averages the atoms' charges, and gives any maximum of the density on a bond between two like atoms of a non-metal or metalloid to those atoms.", "The values leave out spin–orbit coupling.", "The remaining notes are on the crystal's structure and ground state.", "A partly filled 5f shell has several states in r²SCAN, and a calculation can end in one that is up to 0.1 eV per atom above the lowest, with another gap and another ranking of the magnetic orders.", "The ground state's moments on uranium are the spins alone, without the orbital moments that spin–orbit coupling brings. The real moments on uranium, and their order, may be quite different, or they may vanish.", "r²SCAN puts the filled 5f levels of uranium too high and the empty ones too low, so the real gap may be much wider than r²SCAN's.", "The ground state's two gaps alone don't show whether spin–orbit coupling has inverted the bands.", "r²SCAN+rVV10 can choose the wrong magnetic order, or give one to a crystal that really has none."], "caution": "The crystal's structure or ground state is in some doubt; see the notes after the results.", "values": {"mean_charges_e": {"Rb": 0.83, "U": 2.01, "Se": -0.96}, "mean_basin_volumes_Å3": {"Rb": 29.2, "U": 20.3, "Se": 39.8}}, "structure": {"cell": {"a": 16.164, "b": 8.383, "c": 7.205, "beta": 107.96}, "sites": [["Rb", "4i", 0.2665, 0, 0.8339], ["U", "2a", 0, 0, 0], ["U", "4h", 0, 0.2584, 0.5], ["Se", "4i", 0.0972, 0, 0.397], ["Se", "4i", 0.3929, 0, 0.5364], ["Se", "8j", 0.095, 0.2289, 0.8901]], "relaxed_in": "r²SCAN+rVV10", "starting_structure": "a calculated one from the Alexandria database"}, "ground_state": {"method": "r²SCAN+rVV10", "program": "our DFT code", "energy_above_hull_meV_per_atom": 63, "magnetic_order": "ferrimagnetic", "kind_of_order_is_decided_in_this_method": false}, "notes_on_the_results": {"notes": ["The basins leave out 6% of the cell, where the density is under 0.001 electrons per bohr³.", "The remaining notes are on the crystal's structure and ground state.", "The magnetic order is undecided, since the lowest states are too close to rank with confidence."]}, "run_times": {"this_property": ["Our DFT code, r²SCAN+rVV10 single point with Bader charges (13 atoms, 96 k-points, spin-polarised): 97 s on 16 vCPUs (AMD EPYC)."]}}